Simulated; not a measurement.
{"formula": "LaZnInSe3", "space_group": "P2_1/m", "property": "spin–orbit splittings at the band edges", "method": {"name": "r²SCAN with spin–orbit coupling", "program": "dft", "known_error": "In our tests on 11 semiconductors with no atom heavier than tellurium, r²SCAN's split-off energies were typically 5% under the measured ones (in Carrier and Wei, arXiv:cond-mat/0403409), while its gaps are usually too narrow, and its spin splittings have had only one test against measurement (Sakano et al., arXiv:1205.3005)."}, "notes": ["The bands, and so the gap, were made self-consistent with spin–orbit coupling, with no atom moved.", "The crystal has an inversion, which with time reversal keeps every level twofold, so no band's spins are split.", "Coordinates of k are in the reciprocal axes of the conventional cell.", "The remaining notes are on the crystal's structure and ground state.", "The gap in r²SCAN+rVV10 is typically 20 to 30% too narrow, by our tests."], "caution": "The crystal's structure or ground state is in some doubt; see the notes after the results.", "structure": {"cell": {"a": 7.761, "b": 4.234, "c": 9.996, "beta": 99.1}, "sites": [["La", "2e", 0.2642, 0.25, 0.0857], ["Zn", "2e", 0.5384, 0.25, 0.6177], ["In", "2e", 0.8936, 0.25, 0.3414], ["Se", "2e", -0.0157, 0.25, 0.8402], ["Se", "2e", 0.3025, 0.25, 0.4156], ["Se", "2e", 0.459, 0.25, 0.8416]], "relaxed_in": "r²SCAN+rVV10", "starting_structure": "a calculated one from the Open Quantum Materials Database"}, "values": {"r²SCAN_gap_without_the_coupling_eV": 1.74, "r²SCAN_gap_with_the_coupling_eV": 1.72, "valence_top_at": "near k = (0.35, 0, −0.31)", "conduction_bottom_at": "Γ", "valence_spin_splitting_meV": 0, "valence_spin_splitting_coefficient_α_eV_Å": 0, "conduction_spin_splitting_meV": 0, "conduction_spin_splitting_coefficient_α_eV_Å": 0}, "ground_state": {"method": "r²SCAN+rVV10", "program": "dft", "energy_above_hull_meV_per_atom": 95, "magnetic_order": "none"}, "notes_on_the_results": {"notes": ["Without the coupling, neither edge is a threefold level that lies clear of the other bands, so no split-off energy is given.", "The remaining notes are on the crystal's structure and ground state.", "The crystal's relaxation moved far from the starting structure."]}, "run_times": {"this_property": ["r²SCAN single point, 2 runs (12 atoms): 16 s (30 k-points) and 33 s (120 k-points) on 4 vCPUs (Intel Xeon).", "r²SCAN single point with band energies, 2 runs (12 atoms, 30 k-points): 8 s (bands at 89 k-points) and 19 s (bands at 52 k-points) on 16 vCPUs.", "r²SCAN single point with band energies (12 atoms, 30 k-points, bands at 30 k-points): 29 s on 4 vCPUs (Intel Xeon).", "r²SCAN+SOC single point with band energies (12 atoms, 30 k-points, with a search for the band edges over many further k-points): 78 s on 16 vCPUs (Intel Xeon).", "Together these used 33 vCPU-minutes."]}}